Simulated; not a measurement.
{"formula": "Ca2MgAu2In3", "space_group": "Cm", "property": "Mössbauer parameters", "of": {"nucleus": "197Au"}, "method": {"name": "r²SCAN", "program": "dft", "known_error": "Those of linear gold(I) were 11 to 38% too small, and those of square-planar gold(III) up to 1.9 mm/s off, most of all where the measured one is near zero."}, "notes": ["Spin–orbit coupling is left out, which can move the gradients at and beside Au and In. In our tests it moved some heavy elements' by next to nothing, and Bi's in Bi₂Se₃ by over half.", "The line was fitted to shifts from −1.47 to +2.45 mm/s, so one outside that range may be further off."], "structure": {"cell": {"a": 10.655, "b": 4.516, "c": 7.833, "beta": 90.42}, "sites": [["Ca", "2a", 0, 0, 0], ["Ca", "2a", 0.1372, 0, 0.5027], ["Mg", "2a", 0.4172, 0, 0.3051], ["Au", "2a", 0.2896, 0, -0.0004], ["Au", "2a", 0.8534, 0, 0.4975], ["In", "2a", 0.43, 0, 0.6958], ["In", "2a", 0.7034, 0, 0.1989], ["In", "2a", 0.7069, 0, 0.8029]], "relaxed_in": "r²SCAN", "starting_structure": "a calculated one from the Open Quantum Materials Database"}, "values": {"sites": {"Au1": {"isomer_shift_mm_per_s": null, "quadrupole_splitting_mm_per_s": 1.16, "Vzz_1e21_V_per_m2": 10.0, "asymmetry": 0.73, "Vzz_axis": "at 38° to its shortest bond (to Mg)"}, "Au2": {"isomer_shift_mm_per_s": null, "quadrupole_splitting_mm_per_s": 1.08, "Vzz_1e21_V_per_m2": 9.95, "asymmetry": 0.36, "Vzz_axis": "at 68° to its shortest bond (to Mg)"}}}, "ground_state": {"method": "r²SCAN", "program": "dft", "energy_above_hull_meV_per_atom": 22, "magnetic_order": "none"}, "notes_on_the_results": {"notes": ["The parameters are for atoms at rest. Velocities are for the γ ray of 77.3 keV. The splitting has the sign of eQVzz, for the ground level's tabulated quadrupole moment Q of +547 mb (Stone, IAEA, INDC(NDS)-0833, 2021). A site's number counts its element's sites in the structure's order.", "At Au1 the isomer shift comes out as +4.21 mm/s.", "At Au2 the isomer shift comes out as +4.41 mm/s.", "By Löwdin's projections in the DFT code, Au1's d orbitals hold 9.63 electrons, and dxy + dx²−y² − (dxz + dyz)/2 − dz² is −0.04, with z along the axis of Vzz; Au2's d orbitals hold 9.66 electrons, and dxy + dx²−y² − (dxz + dyz)/2 − dz² is 0.00, with z along the axis of Vzz. These counts move charge from anions to cations, so they compare only between sites with like neighbours, and to about 0.03 electron. A positive imbalance makes Vzz more positive, but uneven p orbitals, which aren't counted, often outweigh it.", "The isomer shift is against a source in Pt, from the density at the nucleus by a straight line that is fitted to the measured shifts of 12 sites. It misses those by nearly a fifth of their range, so the shift isn't given as a value."]}, "run_times": {"this_property": ["r²SCAN single point with electric field gradients (8 atoms, 2,240 k-points): 2.3 min on 16 vCPUs (Intel Xeon).", "r²SCAN single point with electric field gradients on a coarser k-mesh as a check (8 atoms, 960 k-points): 65 s on 4 vCPUs (Intel Xeon).", "r²SCAN single point (8 atoms, 540 k-points): 24 s on 16 vCPUs (AMD EPYC).", "Together these used 48 vCPU-minutes."]}}